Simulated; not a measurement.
{"formula": "Sc3Co7B2", "space_group": "R-3m", "property": "Bader charges", "method": {"name": "r²SCAN, with Bader's analysis of the density", "program": "our DFT code", "known_error": "In our tests on over 100 crystals, our DFT code's and VASP's mean charges of an element differed by 0.01 e in the median, and by about 0.3 e at most, in perchlorates, where our DFT code's match a calculation with all the electrons."}, "notes": ["Sites are numbered by element in the order of the structure's list, and are given only where an element's atoms differ by 0.05 e or more.", "A Bader charge is not an oxidation state: in a salt it's usually smaller, and in an alloy it also counts how the atoms share the space.", "Our own script averages the atoms' charges, and gives any maximum of the density on a bond between two like atoms of a non-metal or metalloid to those atoms.", "Electrons between the atoms, as in an electride, count as an atom's unless the density has a maximum there.", "The remaining notes are on the crystal's structure and ground state.", "r²SCAN puts the magnetic metals Cr, Fe and Co too low in energy beside many of their compounds, so one that has been made can seem unstable, most of all where that element is among its competing phases.", "r²SCAN can give a metal moments that are too large, or that the real one lacks, and can choose the wrong order."], "structure": {"cell": {"a": 4.901, "c": 20.701}, "sites": [["Sc", "3a", 0, 0, 0], ["Sc", "6c", 0, 0, 0.1441], ["Co", "3b", 0, 0, 0.5], ["Co", "18h", 0.1668, 0.8332, 0.2621], ["B", "6c", 0, 0, 0.332]], "relaxed_in": "r²SCAN", "starting_structure": "a calculated one from the Alexandria database"}, "values": {"mean_charges_e": {"Sc": 1.53, "Co": -0.51, "B": -0.51}, "charges_of_unlike_sites_e": {"Sc1": 1.59, "Sc2": 1.49, "Co1": -0.63, "Co2": -0.49}, "mean_basin_volumes_Å3": {"Sc": 10.5, "Co": 13.6, "B": 8.5}}, "ground_state": {"method": "r²SCAN", "program": "our DFT code", "energy_above_hull_meV_per_atom": 30, "magnetic_order": "antiferromagnetic"}, "run_times": {"this_property": ["Our DFT code, r²SCAN single point with Bader charges (24 atoms, 392 k-points, spin-polarised): 66 s on 16 vCPUs (AMD EPYC)."]}}